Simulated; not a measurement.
{"formula": "Zr2AlSn3", "space_group": "Amm2", "property": "Mössbauer parameters", "of": {"nucleus": "119Sn"}, "method": {"name": "r²SCAN", "program": "dft", "known_error": "In our tests its isomer shifts missed 27 measured ones by 0.12 mm/s on average, and its splittings were typically a quarter off, and too large for tin(II)."}, "notes": ["The parameters are for atoms at rest. Velocities are for the γ ray of 23.87 keV. The splitting has the sign of eQVzz, for the excited level's tabulated quadrupole moment Q of −132 mb (Stone, IAEA, INDC(NDS)-0833, 2021). A site's number counts its element's sites in the structure's order.", "The isomer shift is against CaSnO₃ or SnO₂, from the density at the nucleus by a straight line that is fitted to the measured shifts of 27 sites. How well it ranks similar crystals hasn't been tested.", "Spin–orbit coupling is left out, which can move the gradients at and beside Sn. In our tests it moved some heavy elements' by next to nothing, and Bi's in Bi₂Se₃ by over half."], "values": {"sites": {"Sn1": {"isomer_shift_mm_per_s": 2.01, "quadrupole_splitting_mm_per_s": -1.96, "Vzz_1e21_V_per_m2": 23.3, "asymmetry": 0.26, "Vzz_axis": "along c"}, "Sn2": {"isomer_shift_mm_per_s": 2.02, "quadrupole_splitting_mm_per_s": -2.08, "Vzz_1e21_V_per_m2": 24.9, "asymmetry": 0.26, "Vzz_axis": "along c"}, "Sn3": {"isomer_shift_mm_per_s": 1.78, "quadrupole_splitting_mm_per_s": 0.4, "Vzz_1e21_V_per_m2": -4.78, "asymmetry": 0.1, "Vzz_axis": "along c"}}, "mean_isomer_shift_mm_per_s": 1.94}, "structure": {"cell": {"a": 4.124, "b": 4.069, "c": 15.582}, "sites": [["Zr", "2a", 0, 0, 0], ["Zr", "2b", 0.5, 0, 0.2039], ["Al", "2a", 0, 0, 0.3504], ["Sn", "2a", 0, 0, 0.6711], ["Sn", "2b", 0.5, 0, 0.5326], ["Sn", "2b", 0.5, 0, 0.853]], "relaxed_in": "r²SCAN", "starting_structure": "a guess, made by putting other elements into a structure that a learned potential had relaxed, and scaling its cell"}, "ground_state": {"method": "r²SCAN", "program": "dft", "energy_above_hull_meV_per_atom": 21, "magnetic_order": "none"}, "notes_on_the_results": {"notes": ["By Löwdin's projections, Sn1's valence shell holds 1.37 s and 2.76 p electrons, of which the p orbital along the axis of Vzz holds 0.76 electrons, and the two across it 1.00 each on average; Sn2's valence shell holds 1.37 s and 2.76 p electrons, of which the p orbital along the axis of Vzz holds 0.75 electrons, and the two across it 1.01 each on average; Sn3's valence shell holds 1.28 s and 2.78 p electrons, of which the p orbital along the axis of Vzz holds 0.99 electrons, and the two across it 0.90 each on average. These counts move charge from anions to cations, so they compare only between sites with like neighbours, and to about 0.03 electron. In our tests such counts followed large changes of a gradient, but not always those of about 10%. In a few test crystals an s electron was worth about +3.6 mm/s of shift, and a p electron −0.4."]}, "run_times": {"this_property": ["r²SCAN single point with electric field gradients (6 atoms, 2,940 k-points): 26 s on 16 vCPUs (AMD EPYC).", "r²SCAN single point with electric field gradients (6 atoms, 1,440 k-points): 48 s on 4 vCPUs (AMD EPYC).", "r²SCAN single point (6 atoms, 672 k-points): 35 s on 4 vCPUs (AMD EPYC).", "Together these used 12 vCPU-minutes."]}}